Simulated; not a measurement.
{"formula": "Rb2MnF4", "space_group": "I4/mmm", "property": "effective masses", "method": {"name": "r²SCAN+U without spin–orbit coupling or phonons, as the bare bands' conductivity masses, averaged over each edge's carriers at 300 K", "program": "The DFT code and BoltzTraP2 26.3.1"}, "notes": ["A carrier's mass is the harmonic mean over directions.", "The distance to the next band is the least at one k-point, among the states within 0.1 eV of the edge.", "The moments are held in their order, which a real crystal may have lost at 300 K. Another order, even of nearly the same energy, can halve or double a heavy mass.", "Values are capped at 50 mₑ. A heavier mass is only rough, and the interpolation's noise can make it far too light.", "These masses can depend strongly on the U, and with the same U two codes differed by a quarter in one of our tests. Real carriers in such a crystal may hop as small polarons, which are left out.", "The remaining notes are on the crystal's structure and ground state.", "In our tests on five chlorides and bromides, the gap in r²SCAN with a U was up to 1.5 eV too narrow. We have tested no fluoride, whose gap may be several eV too narrow.", "r²SCAN+U can choose the wrong magnetic order, or give one to a crystal that really has none."], "caution": "Some of these results are doubtful; see the notes after them.", "structure": {"cell": {"a": 4.235, "c": 13.855}, "sites": [["Rb", "4e", 0, 0, 0.3534], ["Mn", "2a", 0, 0, 0], ["F", "4c", 0, 0.5, 0], ["F", "4e", 0, 0, 0.1526]], "relaxed_in": "r²SCAN+U (U = 1.7 eV on Mn)", "starting_structure": "a calculated one from the Materials Project"}, "values": {"electron_mass_mₑ": 0.5, "electron_masses_by_direction_mₑ": {"in the ab plane": 0.49, "along c": 0.52}, "electron_density_of_states_mass_mₑ": 0.5, "effective_density_of_conduction_states_at_300_K_per_cm3": 8.8e+18, "distance_to_the_next_conduction_band_of_its_spin_eV": 1.57, "hole_mass_mₑ": 41, "hole_masses_by_direction_mₑ": {"in the ab plane": 28, "along c": "over 50"}, "hole_density_of_states_mass_mₑ": 25, "effective_density_of_valence_states_at_300_K_per_cm3": 3.1e+21, "distance_to_the_next_valence_band_of_its_spin_eV": 0.22}, "ground_state": {"method": "r²SCAN+U", "program": "dft", "energy_above_hull_meV_per_atom": 0, "magnetic_order": "antiferromagnetic"}, "notes_on_the_results": {"notes": ["Holes: 27.9 mₑ in the ab plane and 1200 along c, with a harmonic mean of 41.4. Their density-of-states mass, with all bands and valleys, is 24.9 mₑ. At the edge's own wavevector, the next band of its spin lies 0.24 eV lower. Among the states within 0.1 eV of the edge, that vertical distance falls to about 0.22 eV.", "The magnetic cell is twice as large as the crystal's primitive cell. That folds the bands, so the next band can be the same one, brought from another wavevector."], "on_the_method": {"known_error": "We have no test on magnets or on bands as narrow as its holes', whose masses depend strongly on the functional and the U, and whose real carriers often hop as small polarons."}}, "run_times": {"this_property": ["r²SCAN+U single point with band energies, 6 runs (14 atoms, 200 k-points, spin-polarised): from 6 s (bands at 4 k-points) to 38 s (bands at 320 k-points) on 16 vCPUs, summing to 97 s.", "BoltzTraP2, band interpolation and Boltzmann transport (14 atoms, 6 bands, 214 irreducible k-points): 10 s on 4 vCPUs (AMD EPYC).", "Together these used 27 vCPU-minutes."]}}